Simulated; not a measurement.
{"step": "SiClN(CH3)2* → SiN(CH3)2* + Cl*", "face": "C54-TiSi₂(131)", "about": "Part of a network of reactions for the thermal atomic layer deposition of TiSi2 on itself. The slab was cut from the crystal at rev-vdW-DF2's lattice (a = 4.805, b = 8.267, c = 8.541 Å), and is 7.5 Å thick, with its lowest 50% of atoms held and Si and Ti outermost. In rev-vdW-DF2 its surface energy is 10% above that of the lowest face that was tried, (111), at chemical potentials midway between those of the film's equilibria with its two neighbouring solids. In rev-vdW-DF2's tests of this slab with Cl, CO and an adatom, a finer k-mesh than the energies' moved an energy of adsorption by up to 0.01 eV (0.8%), a wider cell (where the site was the same) by 0.008 eV (0.5%), and more held layers by 0.01 eV (0.7%), where the percentages are of those energies' mean size. By rev-vdW-DF2's static energies this ending would take up more Si even at the film's Si-poor limit, so a lone fragment here binds to a face that would probably be partly covered. The film is taken to be this form of the crystal, though it may grow in another, or be amorphous.", "method": "Plane-wave PAW DFT in our DFT code. rev-vdW-DF2 made the structures and vibrations, from starts that learned potentials proposed, and r²SCAN+rVV10, optB88-vdW and RPBE are single points on those structures. optB88-vdW is close kin to rev-vdW-DF2, so their agreement shows little, and RPBE has no dispersion, so it binds large fragments too weakly. A star marks what is adsorbed. Each fragment is alone in its cell on a clean face, where a film that grows is crowded and rough. Energies are electronic, with no zero-point energy unless they say so. The slab is Ti24Si48, with its lowest 36 atoms held, in a cell of 1.11 nm² by 25 Å, with a dipole correction. Its k-mesh is 2×2 shifted for structures and 3×3 shifted for energies, which are extrapolated from a Gaussian smearing of 0.2 eV. Each energy had a search for lower electronic states. rev-vdW-DF2's also tested for a magnet, and the other methods have spin only where it found one. Wavenumbers are with the slab held still, so by the reduced mass the stretch of a bond to one of its atoms is too low, by up to about half where that atom is much the lighter. Reactants and products are each at their lowest found, and apart, from runs that aren't among those timed here. Atoms count as bonded within 1.22 times the sum of their covalent radii plus 0.1 Å, and hollows of different stacking aren't told apart.", "search": "The learned potential PET-MAD began 18 scans and 40 guesses with the bonds half made, and refined the lowest, which it also tried at 24 other places. Another learned potential climbed from 32 copies of the lowest tops. DFT tried 1 of the lowest paths, and a lower one may exist. Moves between sites and conformers are taken to be faster than the step. One calculator jumped between all these structures, which is the likely cause of any warning on its trajectory's energy.", "known_errors": ["Against 15 barriers of small molecules on Ru, Rh, Ir and NiAl, derived from measurements (three are those of functionals that match molecular beams, one of them RPBE), the mean absolute error was 0.41 eV (46% of the mean size) in rev-vdW-DF2, 0.50 (55%) in r²SCAN+rVV10, 0.35 (39%) in optB88-vdW and 0.16 (18%) in RPBE. On average rev-vdW-DF2 put the 7 from the gas 0.56 eV (77%) too low, the 5 splittings on the surface 0.29 eV (31%) too low and the 3 recombinations 0.28 eV (22%) too high. In rev-vdW-DF2, 29 differences between them of over 0.2 eV (0.87 on average) were 58% off, and 86% had the right sign. So rev-vdW-DF2 missed our pass mark (0.2 eV and 25%, with differences under 50% off and 85% right in sign). RPBE met it. Trends between faces are barely tested. No measured case had a halogen, a precursor or a large ligand, or was on Mo or a silicide.", "A random 162 steps were searched again on PET-MAD alone, about three times as hard and from another seed. In rev-vdW-DF2 its top was over 0.1 eV lower (about 14% of a typical barrier) in 24, and that much higher in 11. Only 10 of the lower ones were converged saddles that lead to the products, and those were at most 0.5 eV lower.", "As a test of the program alone, VASP made r²SCAN+rVV10 single points on the same structures for 1099 steps of smaller fragments without spin. Its barriers differed from our DFT code's by a mean 0.004 eV (0.6% of their mean size), and by at most 0.03."], "outcome": "On the lowest proposed path DFT found no saddle, and its start relaxed straight to the products. The top is no stationary point: DFT relaxed it with its reacting coordinates held where PET-MAD's path was highest, and with springs on any other bond within the adsorbate that was about to part.", "rates": {"about": "By transition-state theory, at kT/h over the highest in free energy of the top and the two sides, with no tunnelling, diffusion or count of equivalent paths. Where two fragments meet, a constant is per site, and is to be multiplied by both coverages. The adsorbate's atoms vibrate harmonically on a rigid slab, with imaginary modes and those under 50 cm⁻¹ raised to that, which understates the entropy of what is loosely bound.", "°C": [200, 300, 400], "backward": {"rev-vdW-DF2_zero_point_change_to_the_top_eV": 0.01, "rev-vdW-DF2_prefactor_over_the_top_at_300_°C_per_s": "9.1e+11", "log10_rate_constant_per_s": {"rev-vdW-DF2": [6.9, 7.8, 8.4], "r²SCAN+rVV10": [7.5, 8.3, 8.8], "optB88-vdW": [6.4, 7.4, 8.1], "RPBE": [6.4, 7.4, 8.0], "range": [1.1, 0.9, 0.8], "range_without_RPBE": [1.1, 0.9, 0.7]}}}, "in_rev-vdW-DF2": {"apart": {"SiN(CH3)2*": "N to 1 Ti; Si to 3 Si and 2 Ti", "Cl*": "Cl to 1 Ti"}, "along_the_path": {"top": {"eV_against_the_top_on_the_structures_mesh": 0.0, "parting_Si10–Cl11_Å": 2.58, "bonded": "N to 1 Ti; Si to 3 Si and 2 Ti; Cl to 1 Ti"}, "after": {"eV_against_the_top_on_the_structures_mesh": -0.09, "parting_Si10–Cl11_Å": 3.39, "bonded": "N to 1 Ti; Si to 3 Si and 2 Ti; Cl to 1 Ti"}}, "at_the_top": {"bonds_to_the_slab_Å": {"N5–Ti(s)": [2.31], "Si10–Si(s)": [2.34, 2.36, 2.58], "Si10–Ti(s)": [2.7, 2.76], "Cl11–Ti(s)": [2.42]}, "own_bonds_Å": {"C1–N5": 1.48, "N5–C6": 1.48, "N5–Si10": 1.83, "Si10–Cl11": 2.58}, "bader_charge_e": -0.63, "bader_charges_e": {"C1": 0.29, "N5": -1.39, "C6": 0.29, "Si10": 0.71, "Cl11": -0.64}, "work_function_eV": {"clean": 4.38, "with_it": 4.11}, "d_band_centre_of_the_bonded_atoms_when_clean_eV": 0.95, "largest_move_of_a_slab_atom_Å": 0.19, "wavenumbers_cm-1": "15 78 95 113 161 186 217 222 242 258 287 360 378 410 567 901 1010 1076 1100 1131 1209 1387 1412 1418 1429 1436 1451 2910 2914 2970 2982 3014 3015", "structure_Å": "C1 0.00 0.00 2.82; H2 -0.56 -0.22 3.75; H3 0.01 -0.90 2.19; H4 1.04 0.26 3.08; N5 -0.62 1.13 2.10; C6 -0.68 2.31 3.00; H7 -1.22 2.06 3.93; H8 0.34 2.63 3.25; H9 -1.20 3.15 2.50; Si10 -2.06 0.81 1.02; Cl11 -3.13 -1.06 2.45; Ti(s) 0.32 1.61 0.05; Si(s) -1.08 -0.43 -0.73; Si(s) -4.07 0.84 -0.61; Si(s) -2.28 2.86 -0.08; Ti(s) -3.28 -1.49 0.08"}}, "notes": ["SiClN(CH3)2* has no energy, as it relaxed to SiN(CH3)2* + Cl*."], "run_times": ["a search for a fragment's poses with the learned potential PET-MAD (83 atoms): 860 s on 16 vCPUs (AMD EPYC).", "a search for a step's saddles with the learned potential PET-MAD (83 atoms): 1,024 s on 16 vCPUs (AMD EPYC).", "rev-vdW-DF2 search for a saddle and its ends in our DFT code, with the learned potential PET-MAD choosing the steps (83 atoms): 742 s on 16 vCPUs (Intel Xeon).", "rev-vdW-DF2 relaxation of a slab in our DFT code (72 atoms): 31 s on 16 vCPUs (AMD EPYC).", "rev-vdW-DF2 single point on a slab in our DFT code, with a search for lower electronic states, 3 runs (72 to 83 atoms): 14 to 344 s each on 16 vCPUs (AMD EPYC).", "r²SCAN+rVV10 single point on a slab in our DFT code, with a search for lower electronic states, 2 runs (72 to 83 atoms): 104 to 227 s each on 16 vCPUs (AMD EPYC, Intel Xeon).", "optB88-vdW single point on a slab in our DFT code, with a search for lower electronic states, 2 runs (72 to 83 atoms): 31 to 55 s each on 16 vCPUs (AMD EPYC).", "RPBE single point on a slab in our DFT code, with a search for lower electronic states, 2 runs (72 to 83 atoms): 40 to 50 s each on 16 vCPUs (AMD EPYC, Intel Xeon).", "searches for saddles and their ends with a learned potential, and not DFT (83 atoms): 9 s on one shared H100.", "rev-vdW-DF2 force constants of an adsorbate by finite differences in our DFT code, 2 runs (83 atoms): 493 to 704 s each on 16 vCPUs (AMD EPYC)."]}